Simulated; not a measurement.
{"formula": "MoN", "space_group": "P-6m2", "property": "dilute substitutional solute", "of": {"solute": "F", "on_the_site_of": "N"}, "method": {"name": "r²SCAN supercell, relaxed in a fixed cell and corrected for its strain", "program": "dft", "known_error": "In pure non-magnetic metals, plain r²SCAN missed 22 measured heats of solution by 0.13 eV on average and up to 0.5, 32 changes of volume by 0.6 Å³ and up to 3.8, with transition metals' the worst, and 18 bindings with a vacancy by 0.07 eV and up to 0.2, and all three heats at saturation were 0.3 to 0.7 eV too high; no compound was checked."}, "notes": ["One atom of F took the place of one of N in a supercell of 64 atoms that repeats every 9.5 Å, and the atoms were relaxed in the fixed cell."], "caution": "The crystal's structure or ground state is in some doubt; see the notes after the results.", "values": {"replaces": "N", "heat_of_solution_from_its_element_eV": -0.55, "chemical_potential_of_the_replaced_atom_for_that_heat_from_its_element_eV": -1.09, "heat_of_solution_at_saturation_eV": 2.91, "change_of_volume_Å3_per_solute_atom": 5.2}, "structure": {"cell": {"a": 2.862, "c": 2.84}, "sites": [["Mo", "1a", 0, 0, 0], ["N", "1d", "1/3", "2/3", 0.5]], "relaxed_in": "r²SCAN", "starting_structure": "a calculated one from the Open Quantum Materials Database"}, "ground_state": {"method": "r²SCAN", "program": "dft", "energy_above_hull_meV_per_atom": 140, "magnetic_order": "none"}, "notes_on_the_results": {"notes": ["Its heat of solution on N is −0.55 eV, counted from F₂ molecules, so dissolving it gives off heat. By these energies the host lies above a mixture of other phases, and so can't grow in equilibrium. The conditions that those would set stand in for its growth, with a chemical potential, counted from the element at 0 K, of −1.09 eV for N. At saturation the heat on N is 2.91 eV, with chemical potentials, counted from the elements at 0 K, of −3.46 eV for F and −1.09 eV for N, in equilibrium with elemental Mo, solid Mo₅N₆ (structure by analogy) and solid MoF₃ from the Materials Project. That heat depends on how stable solid Mo₅N₆ really is, for which only a predicted structure was used. The higher the heat at saturation, the less dissolves there. The other elements' sites weren't calculated, and may be cheaper. The host lies 140 meV per atom above its competing phases of other formulas, and is taken as level with them for the chemical potentials, which is a convention: setting them by the host and some of those phases could move a heat by many times that much.", "Relaxing moves the nearest atoms: 6 Mo by 0.15 Å outwards on average. The F ends 0.38 Å off the site, and as nearest neighbours has 6 Mo at 2.10 to 2.47 Å. By the cell's stress and the host's bulk modulus, each atom of F would swell the crystal by 5.2 Å³, or 52% of a mean atom's volume. For the fixed cell's strain, 0.03 eV has been taken off its energy there. This state has no moments, and no run started with one on the solute.", "No site between the atoms was calculated. The cell was relaxed again after the F had been pushed 0.3 Å off its place, so that no symmetry could hold it. That gained no more than 0.02 eV. A lower form may still have been missed. Zero-point motion and the entropy of vibrations are left out.", "The remaining notes are on the crystal's structure and ground state.", "Another structure of this formula, a measured one (COD 1532798) in space group P6_3mc, lies 107 meV per atom below the crystal."]}, "run_times": {"this_property": ["Choice of a supercell: 4 s on 16 vCPUs (AMD EPYC).", "r²SCAN single point (2 atoms, 6,912 k-points): 7 s on 4 vCPUs (Intel Xeon 6975P-C).", "r²SCAN single point, 2 runs (2 atoms, 6,912 k-points): 12 to 14 s each on 4 vCPUs (AMD EPYC).", "r²SCAN single point, 2 runs (64 atoms): 43 s (3×3×3 k-mesh, spin-polarised) and 75 s (6×6×6 k-mesh) on 16 vCPUs (AMD EPYC).", "r²SCAN relaxation in a fixed cell, 3 runs (64 atoms, 3×3×3 k-mesh): from 41 s (5 steps) to 68 s (7 steps) on 16 vCPUs (AMD EPYC), summing to 2.8 min.", "Together these used 79 vCPU-minutes.", "Its runs, timed or not, include those on the perfect crystal, but not any shared ones behind its elements' energies and its competing phases."]}}